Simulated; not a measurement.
{"subject": "Diffusion of one Pt adatom on Ni(111) under 1.5% of biaxial compression", "series": ["Adatoms on Ni(111) under 1.5% of biaxial compression, in which the adatom changes", "Pt adatoms on Ni(111), under strain, in which the biaxial strain changes"], "substrate": "The cell has Ni₆₄ and one adatom, in 9.90 × 9.90 Å at 60°, and is 22.0 Å high. It was cut from the fcc crystal (a = 3.554 Å in RPBE), with close-packed rows along x, and its lowest 32 atoms are held. In RPBE the slab's moments of over 0.3 μB are all parallel. The clean slab was relaxed in each semilocal method, also from one random shake, which found nothing lower by over 0.02 eV. No other reconstruction was tried, whatever the real face does.", "method": {"RPBE": "Plane-wave PAW in the DFT code, with a cutoff of 420 eV (the middle of a smooth one), 3 × 3 k-points centred on Γ, Gaussian smearing of 0.15 eV extrapolated to zero, and a dipole correction. Spin is collinear, with a free moment. Each site and saddle is converged to 0.03 eV/Å on DFT's own forces, and each saddle's DFT curvature along its path is negative or nearly zero, unless a doubt says otherwise. Forces had an SCF tolerance of 1e-6 eV an atom, which is looser than the default. Each energy had the default, and the program's search for lower electronic states. In a magnetic slab that search keeps the order of the slab's moments.", "r²SCAN+rVV10": "Converged in the same way at its own lattice constant (-2.5%), with a cutoff of 570 eV. Its points began at RPBE's, and it had no search of its own for other sites or paths.", "search": "The learned potential PET-OMat-S v1.0.0, corrected to this case's 23 RPBE points, proposed the structures. From 6 unlike places it found 3 sites and traced 2 paths between sites, and 6 exchanges with one surface atom, of which DFT followed the lowest if it came within about 0.6 eV of the hops. Every energy here is DFT's, but which sites a saddle joins, and the stability of each point in other directions, rest on that corrected potential. An exchange that DFT didn't follow can still end far below the adatom's lowest site.", "left_out": "The energies have no zero-point or thermal part, and no spin–orbit coupling. The cell is neutral, and the surface has no defects but those named."}, "known_errors": ["No measurement on a strained, capped, alloyed or partly covered metal was compared. Against 87 measured barriers on flat faces, mostly of metals, r²SCAN+rVV10's median error is 26% (0.08 eV), more often too high than too low, which misses our mark of 20%. Between cases that share an adatom or a substrate and differ by over 0.1 eV, it has the right order in 169 of 186 pairs, with a mean error of 47% of the mean difference. The measurements have errors too, and those of different laboratories sometimes differ severalfold. On the 67 that all three have, the median errors are 25% in r²SCAN+rVV10, 26% in PBEsol and 19% in RPBE.", "Against 26 measured adsorption energies of metal atoms, nearly all on metals, r²SCAN+rVV10's median error is 26% (0.53 eV; always guessing the measured median gives 15%), and it binds too strongly in 21. That misses our mark of 10%.", "A harder search from other starts, begun on another potential, was made for 24 random cases of this sort. It changed none of 31 barriers by over 0.03 eV, and 2 more had a value in only one of the searches. Rearranged structures are only met by chance, and it met one over 0.1 eV below the usual search's lowest in 1 of those cases. In one its lowest site was 1.6 eV (20%) higher.", "In 15 random cases on flat metals, two more layers with a finer k-mesh and more vacuum changed barriers by a mean of 0.01 eV (2% of their mean size) and at most 0.03 eV, and adsorption energies by a mean of 0.04 eV (1% or less of their mean size) and at most 0.14 eV. In 1 case the larger cell gave no barrier. In one more the two cells' lowest sites were unlike structures, 2.8 eV apart.", "In 11 random cases on flat metals, a wider cell changed barriers by a mean of 0.01 eV (3% of their mean size) and at most 0.07 eV, and adsorption energies by a mean of 0.04 eV (1% of their mean size) and at most 0.11 eV. In one more the two cells' lowest sites were unlike structures, 1.1 eV apart."], "meanings": "An adsorption energy is from the clean slab and the free atom, and is negative where the atom binds. A barrier for hopping is the highest saddle on the lowest route that was found from the adatom's lowest site to a copy of it, less that site's energy. A structure counts as rearranged, and not as a site, if an atom of the slab has left its place, or if the adatom lies over 2 Å below where it would touch the slab from above (by covalent radii).", "energies_eV": {"barrier for hopping, in the easiest direction": {"RPBE": 0.075, "r²SCAN+rVV10": 0.101}, "adsorption energy": {"RPBE": -4.083, "r²SCAN+rVV10": -5.042}}, "rates_per_second": {"about": "At 25, 100, 250 and 400 °C, for crossing one copy of that saddle from the site that its barrier counts from, by transition-state theory with no tunnelling or recrossing. Every method takes RPBE's prefactors, which treat the adatom alone, on a held slab, as a quantum harmonic oscillator. The prefactors haven't been checked against measurements, and an error of 0.1 eV in a barrier changes a rate 49-fold at 25 °C and 5.6-fold at 400 °C.", "hopping, in the easiest direction": {"prefactor": "1.5e12, 1.5e12, 1.5e12, 1.5e12 (from vibrations of 1.8, 1.9 and 4.2 THz at the site, and 2.3 and 4.2 THz across the saddle)", "RPBE": "7.9e10, 1.4e11, 2.8e11, 4.0e11", "r²SCAN+rVV10": "2.9e10, 6.3e10, 1.6e11, 2.6e11"}}, "routes_in_RPBE": {"barrier for hopping, in the easiest direction": "Routes of this height span the whole plane. On the corrected potential one of them has 2 moves, of 1.4 and 1.4 Å, and advances by (1.2, -2.1) Å."}, "sites_and_saddles_in_RPBE": {"lowest site": {"place": "an fcc hollow (above no atom of the second layer)", "nearest_neighbours_A": "3 Ni at 2.43", "height_over_the_clean_slab's_outermost_atom_A": 1.97, "most_displaced_atom_of_the_slab": "Ni, by 0.05 Å", "adatom's_Bader_charge_e": -0.38, "adatom's_Hirshfeld_moment_muB_along_the_top_layer's": 0.4, "change_in_the_work_function_eV": -0.2, "atoms_around_the_adatom_A": "Pt 0.00 0.00 0.00; Ni 1.27 -0.74 -1.94; Ni 0.00 1.47 -1.94; Ni -1.28 -0.74 -1.94; Ni 2.48 1.43 -1.94; Ni 0.00 -2.87 -1.94; Ni -2.49 1.43 -1.94"}, "saddle of the hop": {"energy_over_the_lowest_site_eV": 0.075, "place": "a bridge", "nearest_neighbours_A": "2 Ni at 2.39, 1 Ni at 2.66, 1 Ni at 2.85", "height_over_the_clean_slab's_outermost_atom_A": 1.93, "most_displaced_atom_of_the_slab": "Ni, by 0.16 Å", "adatom's_Bader_charge_e": -0.39, "adatom's_Hirshfeld_moment_muB_along_the_top_layer's": 0.41, "change_in_the_work_function_eV": -0.19, "adatom's_rough_share_of_the_motion_along_the_path": 0.9, "atoms_around_the_adatom_A": "Pt 0.00 0.00 0.00; Ni -0.56 -1.20 -1.99; Ni 0.76 1.10 -1.98; Ni -1.71 0.99 -1.78; Ni 1.90 -1.09 -1.82; Ni -3.02 -1.13 -1.93; Ni -0.52 3.19 -1.93; Ni 0.72 -3.29 -1.93; Ni 3.22 1.03 -1.93; Ni -0.53 0.31 -3.99"}, "other site 1": {"energy_over_the_lowest_site_eV": 0.037, "place": "an hcp hollow (above an atom of the second layer)", "nearest_neighbours_A": "1 Ni at 2.43, 2 Ni at 2.44", "height_over_the_clean_slab's_outermost_atom_A": 1.97, "most_displaced_atom_of_the_slab": "Ni, by 0.05 Å", "adatom's_Bader_charge_e": -0.37, "adatom's_Hirshfeld_moment_muB_along_the_top_layer's": 0.42, "change_in_the_work_function_eV": -0.2, "atoms_around_the_adatom_A": "Pt 0.00 0.00 0.00; Ni 0.00 -1.45 -1.95; Ni 1.27 0.75 -1.94; Ni -1.27 0.75 -1.94; Ni 2.48 -1.41 -1.96; Ni -2.48 -1.42 -1.96; Ni 0.00 2.88 -1.96; Ni 0.00 0.02 -4.03"}}, "clean_surface": {"work_function_eV": {"RPBE": 4.92, "r²SCAN+rVV10": 5.04}, "top_layer's_d_band_centre_from_the_Fermi_level_eV": {"RPBE": {"Ni": -1.44}}, "largest_Hirshfeld_moment_of_an_atom_muB": {"RPBE": 0.69, "r²SCAN+rVV10": 0.82}}, "free_atom": {"moment_muB": {"RPBE": 2.0, "r²SCAN+rVV10": 2.0}}, "run_times": ["r²SCAN+rVV10 relaxation of a bulk metal in the DFT code (1 atoms): 9 s on 8 vCPUs (AMD EPYC).", "r²SCAN+rVV10 relaxation of a clean slab (64 atoms): 309 s on 16 vCPUs (AMD EPYC).", "RPBE relaxation of a bulk metal in the DFT code (1 atoms): 8 s on 8 vCPUs (AMD EPYC).", "RPBE relaxation of a clean slab, 2 runs (64 atoms): 27 to 422 s each on 16 vCPUs (AMD EPYC, AMD EPYC 9755).", "search for sites and paths on the learned potential PET-OMat-S v1.0.0 (65 atoms): 102 s on 8 vCPUs (Intel Xeon).", "RPBE single points that steer the search in the DFT code, 3 runs (65 atoms): 11 to 13 s each on one H100.", "search for sites and paths on the learned potential PET-OMat-S v1.0.0, corrected to the DFT points so far, 3 runs (65 atoms): 141 to 289 s each on 8 vCPUs (AMD EPYC, Intel Xeon).", "RPBE points that settle a minimum, and its search for lower states, in the DFT code, 3 runs (65 atoms): 37 to 46 s each on one H100.", "RPBE points that settle a saddle, and its search for lower states, in the DFT code (65 atoms): 49 s on one H100.", "RPBE single point of a clean slab, with the search for lower states, in the DFT code (64 atoms): 263 s on 16 vCPUs (Intel Xeon).", "RPBE states of a free atom in the DFT code (1 atoms): 24 s on 8 vCPUs (AMD EPYC).", "RPBE single points for the adatom's vibrations in the DFT code, 2 runs (65 atoms): 25 to 30 s each on one H100.", "r²SCAN+rVV10 single point of a clean slab, with the search for lower states, in the DFT code (64 atoms): 27 s on one H100.", "r²SCAN+rVV10 states of a free atom in the DFT code (1 atoms): 323 s on 8 vCPUs (AMD EPYC).", "r²SCAN+rVV10 points that settle a saddle, and its search for lower states, in the DFT code (65 atoms): 66 s on one H100.", "r²SCAN+rVV10 points that settle a minimum, and its search for lower states, in the DFT code, 2 runs (65 atoms): 47 to 51 s each on one H100."]}